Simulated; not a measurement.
{"formula": "Nb2VRu9", "space_group": "P4/mmm", "property": "Mössbauer parameters", "of": {"nucleus": "99Ru"}, "method": {"name": "r²SCAN", "program": "dft", "known_error": "In our tests its isomer shifts missed 11 measured ones by 0.06 mm/s on average, of a range of 1.9."}, "notes": ["The parameters are for atoms at rest. Velocities are for the γ ray of 89.4 keV. The coupling is eQVzz, for the excited level's tabulated quadrupole moment Q of +231 mb (Stone, IAEA, INDC(NDS)-0833, 2021). A site's number counts its element's sites in the structure's order.", "The isomer shift is against Ru metal, from the density at the nucleus by a straight line that is fitted to the measured shifts of 11 sites. Four of those are complex ions, which we calculated in salts of our own choice. We haven't compared this nucleus's calculated couplings with measured ones."], "values": {"sites": {"Ru1": {"isomer_shift_mm_per_s": 0.12, "quadrupole_coupling_mm_per_s": 0.21, "Vzz_1e21_V_per_m2": 2.68, "asymmetry": 0, "Vzz_axis": "along c"}, "Ru2": {"isomer_shift_mm_per_s": 0.06, "quadrupole_coupling_mm_per_s": -0.07, "Vzz_1e21_V_per_m2": -0.97, "asymmetry": 0.59, "Vzz_axis": "at right angles to c"}, "Ru3": {"isomer_shift_mm_per_s": 0.04, "quadrupole_coupling_mm_per_s": -0.22, "Vzz_1e21_V_per_m2": -2.84, "asymmetry": 0, "Vzz_axis": "along c"}, "Ru4": {"isomer_shift_mm_per_s": 0.06, "quadrupole_coupling_mm_per_s": -0.05}}, "mean_isomer_shift_mm_per_s": 0.06}, "structure": {"cell": {"a": 3.841, "c": 11.517}, "sites": [["Nb", "2g", 0, 0, 0.332], ["V", "1a", 0, 0, 0], ["Ru", "1c", 0.5, 0.5, 0], ["Ru", "2e", 0, 0.5, 0.5], ["Ru", "2h", 0.5, 0.5, 0.33], ["Ru", "4i", 0, 0.5, 0.158]], "relaxed_in": "r²SCAN", "starting_structure": "a calculated one from the Alexandria database"}, "ground_state": {"method": "r²SCAN", "program": "dft", "energy_above_hull_meV_per_atom": 81, "magnetic_order": "none"}, "notes_on_the_results": {"notes": ["At Ru1, a coarser mesh of k-points changes the quadrupole coupling by 0.03 mm/s.", "At Ru2, a coarser mesh of k-points changes the quadrupole coupling by 0.01 mm/s.", "At Ru4, a coarser mesh of k-points changes the quadrupole coupling by 0.02 mm/s.", "So its gradient, in 10²¹ V/m², isn't given as a value: Vzz = −0.69 at right angles to c and η = 0.71.", "By Löwdin's projections, Ru1's d orbitals hold 7.23 electrons, and dxy + dx²−y² − (dxz + dyz)/2 − dz² is +0.15, with z along the axis of Vzz; Ru2's d orbitals hold 7.25 electrons, and dxy + dx²−y² − (dxz + dyz)/2 − dz² is +0.11, with z along the axis of Vzz; Ru3's d orbitals hold 7.27 electrons, and dxy + dx²−y² − (dxz + dyz)/2 − dz² is +0.09, with z along the axis of Vzz. These counts move charge from anions to cations, so they compare only between sites with like neighbours, and to about 0.03 electron. A positive imbalance makes Vzz more positive, but uneven p orbitals, which aren't counted, often outweigh it."]}, "run_times": {"this_property": ["r²SCAN single point with electric field gradients (12 atoms, 1,152 k-points): 23 s on 16 vCPUs (Intel Xeon).", "r²SCAN single point with electric field gradients (12 atoms, 486 k-points): 38 s on 4 vCPUs (Intel Xeon).", "r²SCAN single point (12 atoms, 486 k-points): 47 s on 4 vCPUs (Intel Xeon).", "Together these used 12 vCPU-minutes."]}}